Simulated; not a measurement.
{"formula": "YZn3Si", "space_group": "I4mm", "property": "optical response and colour of a metal", "method": {"name": "r²SCAN", "program": "dft", "known_error": "In our tests on 21 metals, its reflectance near 633 nm missed the measured one by 4 percentage points in the median, but by 19 to 28 in copper, TiN and AuAl₂, and in an earlier test by 38 in VN."}, "notes": ["The spectrum is that of independent particles, without local fields or spin–orbit coupling. The free electrons' damping isn't calculated, but taken as 0.1 eV. The transitions between bands are smeared by 0.1 eV, and their lifetimes, which would smooth peaks and dips, are left out.", "A reflectance is a flat surface's at normal incidence, and the colour is that of its mirror reflection in daylight. They and ε are means over polarisations. The film is free-standing and has that mean ε, and the sunlight is AM1.5G. The sphere is far smaller than the wavelength, and a value for a range is a mean over photon energy.", "The lowest plasmon is taken as the first energy at which ε₁ rises through zero with an ε₂ under 2, or under 5 if that zero is sharp. The strongest peak of energy loss can lie far higher. Over 8 eV ε₁ often grazes zero, so the plasmon can be many eV wide, and another zero could have counted. Its energy hasn't been tested against measurement."], "values": {"unscreened_plasma_energy_of_free_electrons_eV": 4.2, "least_unscreened_plasma_energy_over_polarisations_eV": 2.96, "polarisation_of_plasmon_and_onset": "across c", "lowest_plasmon_eV": 14.43, "interband_onset_eV": null, "reflectance_percent": {"450 nm": 53, "550 nm": 52, "633 nm": 57, "650 nm": 57}, "permittivity_at_633_nm": {"ε1": 3.6, "ε2": 27}, "interband_ε2": {"0.5 eV": 43, "0.75 eV": 38, "1 eV": 28, "1.25 eV": 18, "1.5 eV": 19, "2 eV": 26, "3 eV": 18, "5 eV": 9.3}, "colour_CIELAB": {"L*": 78, "a*": 3, "b*": 0, "C*": 3}, "sunlight_absorbed_by_an_opaque_piece_percent": 44, "daylight_through_a_10_nm_film_percent": 20, "width_of_hyperbolic_range_eV": 0.11, "absorption_of_a_small_sphere_in_water_um2_per_um3": {"400 to 700 nm": 12, "700 to 1350 nm": 5.2}, "mean_interband_ε2_from_800_to_2500_nm": 30}, "structure": {"cell": {"a": 4.011, "c": 10.675}, "sites": [["Y", "2a", 0, 0, 0], ["Zn", "2a", 0, 0, 0.3805], ["Zn", "4b", 0, 0.5, 0.2429], ["Si", "2a", 0, 0, 0.6014]], "relaxed_in": "r²SCAN", "starting_structure": "a guess, made by putting other elements into another crystal's structure, and relaxing or resizing it with learned potentials"}, "ground_state": {"method": "r²SCAN", "program": "dft", "energy_above_hull_meV_per_atom": 0, "magnetic_order": "none"}, "notes_on_the_results": {"notes": ["The free electrons' plasma energy is 4.20 eV (4.7 across c and 3.0 along c). The plasmon is given for light polarised across c, where the crystal conducts best. That polarisation's ε₁ first rises through zero at 0.80 eV, but with an ε₂ of 31 that is too damped to count as a plasmon. The lowest zero that is sharp, or has little loss, is the plasmon at 14.43 eV.", "Up to 8 eV, the mean ε₂ of the transitions between bands has local peaks of 53 at 0.6 eV and 28 at 1.9 eV. For light polarised across c, the ε₂ of the transitions between bands is already over 1 at 0.3 eV, the lowest energy that is looked at, so no onset is given. A clear window, in which it stays under 1 just above the plasmon, is looked for only where the plasmon lies under 5 eV.", "Between 0.5 and 5 eV, a small sphere of it in water absorbs with its most prominent peak at 1.24 eV, where its cross-section for each volume is 6.6 μm² per μm³ and ε is 3.0 + 13i for the polarisation that absorbs most. By 5 eV that cross-section has risen further, to 51. The sphere's plasmon needs ε₁ near −3.5 and a small ε₂.", "From 0.36 eV to 0.47 eV the crystal is hyperbolic: ε₁ is negative for one polarisation and positive for another, and in both larger in size than ε₂. The loss matters least at 0.40 eV, where ε is −82 + 41i across c and 57 + 38i along c. Its lower end is set by the positive ε₁, and just beyond it ε is 29 + 30i along c. Its upper end is set by the positive ε₁, and just beyond it ε is 77 + 83i along c."]}, "run_times": {"this_property": ["r²SCAN single point with independent-particle optics (5 atoms, 800 k-points, 32 empty bands): 3.8 min on 4 vCPUs (AMD EPYC)."]}}